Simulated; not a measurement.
{"material": "amorphous Zn₀.₈B₀.₂O₁.₁ on Si", "family": "amorphous insulators on silicon, germanium and other cubic channels", "design": {"channel": "Si", "host": "Zn", "guest": "B", "share": 0.2, "nitrogen": 0}, "what": "one periodic stack of amorphous Zn₀.₈B₀.₂O₁.₁ and Si(001), with two interfaces", "formula": "Zn56B14O93Si88", "method": "A stack is periodic, with two abrupt interfaces on Si(001), and has no native oxide, interlayer, hydrogen or fixed charge. The insulator has just enough extra anions to take the electrons of the faces' cut bonds. The insulator was melted and quenched between the faces by the learned potential PET-MAD, with every mass set to 25 u, under restraints that keep the channel whole, its back bonds free of anions, the anions apart and the film unpolarised. Then r²SCAN relaxed it for up to about eight steps at one k-point, with the channel's inner planes held, and lined up the two sides by the potentials at their atoms. The insulator's edges are medians over 6 cells of the glass alone, which PET-MAD quenched and r²SCAN relaxed. They are from PBE0 with 1/ε∞ of exact exchange, in one snapshot of PET-MAD's zero-point and 300 K vibrations. The channel's edges are HSE06's at r²SCAN's lattice, with the valence edge raised as spin–orbit coupling raises r²SCAN's. The code is our DFT code, but for the channel's lattice and spin–orbit shift and the glass's ε∞, which are VASP's.", "check_against_measurements": {"summary": "This method failed its check, against internal photoemission from one group on 12 channels and photoemission from seven groups on silicon. Between channels, a change in the insulator's conduction edge over the channel's valence edge was 0.68 eV off (root mean square), where 0.5 was allowed and predicting no change gives 0.70. A change of insulator was 0.69 eV off for electrons, against 0.64, and 0.87 for holes, against 0.92. Without silica, both were about twice as far off as predicting no change. Against internal photoemission, the conduction edges of insulators other than silica lay 0.5 eV too low on silicon, on average, and 0.5 eV too high on germanium. Barriers for holes were 0.7 eV too high on average, and Al₂O₃'s and HfO₂'s on silicon 0.9 to 2.3 eV too high. Nine of the alloy channels weren't compared, SiGe among them. The channel's gap, which the barrier for electrons subtracts, is unchecked, as are the density, the permittivity and the bonds.", "properties": {}}, "caveats": ["The potential feels no long-range field, and it sets where the ions near the interface end up, and so the interface's dipole. Melting eight pairs again in r²SCAN moved their mean barriers by up to 0.7 eV, and the standard errors leave that out.", "A stack has a gap if r²SCAN gives it over 0.3 eV at its one k-point. The others are averaged in, and the mean is unsound if they are the majority.", "By our own rule, a cell is partly crystallised if its cations' strongest Bragg peak is over half a perfect crystal's. Glassy ones have 0.15 to 0.4 of it, and some lie between.", "The hybrid's gaps of these glasses can miss those of real films by about 2 eV either way. Silica's is 9.9 eV against a measured 8.9 (Afanas'ev and Stesmans, 2000)."], "this_stack": {"electron_barrier_ev": -0.245, "hole_barrier_ev": 3.331, "r2scan_gap_at_one_k_point_ev": 0.427}, "mean_of_all_stacks": {"electron_barrier_ev": null, "hole_barrier_ev": null, "percent_with_a_gap": 40.0}, "partly_crystallised": false, "strongest_bragg_peak_of_the_cations": 0.174, "mean_atom_of_the_channel_faces": {"bonds_to_insulator_anions": 2.188, "bonds_to_insulator_cations": 0.0, "bonds_along_the_face": 0.0, "share_with_under_four_bonds": 0.0}, "largest_force_left_ev_angstrom": 0.096, "quench_ps": 15.6, "structure_from_learned_potential": {"lattice_angstrom": [[10.88, 0.0, 0.0], [0.0, 10.88, 0.0], [0.0, 0.0, 32.914]], "sites_fractional": [["Si", 0.9671, 0.9611, 0.4112], ["Si", 0.2488, 0.2573, 0.4149], ["Si", 0.026, 0.5141, 0.4167], ["Si", 0.2293, 0.7261, 0.4131], ["Si", 0.5304, 0.0163, 0.4151], ["Si", 0.7306, 0.231, 0.4173], ["Si", 0.5328, 0.5276, 0.4098], ["Si", 0.7607, 0.7328, 0.4132], ["Si", 0.1285, 0.3774, 0.3717], ["Si", 0.3752, 0.1215, 0.3756], ["Si", 0.1237, 0.8702, 0.3717], ["Si", 0.3746, 0.6239, 0.3721], ["Si", 0.6268, 0.3683, 0.3729], ["Si", 0.8726, 0.1234, 0.3746], ["Si", 0.635, 0.8713, 0.3741], ["Si", 0.8851, 0.6151, 0.3711], ["Si", 0.9995, 0.2492, 0.3324], ["Si", 0.2509, 0.9997, 0.3321], ["Si", 0.0003, 0.747, 0.3298], ["Si", 0.2511, 0.5001, 0.3302], ["Si", 0.4965, 0.2473, 0.3319], ["Si", 0.7504, 0.001, 0.3312], ["Si", 0.5014, 0.7537, 0.3319], ["Si", 0.7512, 0.4962, 0.3311], ["Si", 0.125, 0.125, 0.2892], ["Si", 0.375, 0.375, 0.2892], ["Si", 0.125, 0.625, 0.2892], ["Si", 0.375, 0.875, 0.2892], ["Si", 0.625, 0.125, 0.2892], ["Si", 0.875, 0.375, 0.2892], ["Si", 0.625, 0.625, 0.2892], ["Si", 0.875, 0.875, 0.2892], ["Si", 0.0, 0.0, 0.2479], ["Si", 0.25, 0.25, 0.2479], ["Si", 0.0, 0.5, 0.2479], ["Si", 0.25, 0.75, 0.2479], ["Si", 0.5, 0.0, 0.2479], ["Si", 0.75, 0.25, 0.2479], ["Si", 0.5, 0.5, 0.2479], ["Si", 0.75, 0.75, 0.2479], ["Si", 0.125, 0.375, 0.2066], ["Si", 0.375, 0.125, 0.2066], ["Si", 0.125, 0.875, 0.2066], ["Si", 0.375, 0.625, 0.2066], ["Si", 0.625, 0.375, 0.2066], ["Si", 0.875, 0.125, 0.2066], ["Si", 0.625, 0.875, 0.2066], ["Si", 0.875, 0.625, 0.2066], ["Si", 0.0, 0.25, 0.1653], ["Si", 0.25, 0.0, 0.1653], ["Si", 0.0, 0.75, 0.1653], ["Si", 0.25, 0.5, 0.1653], ["Si", 0.5, 0.25, 0.1653], ["Si", 0.75, 0.0, 0.1653], ["Si", 0.5, 0.75, 0.1653], ["Si", 0.75, 0.5, 0.1653], ["Si", 0.125, 0.125, 0.124], ["Si", 0.375, 0.375, 0.124], ["Si", 0.125, 0.625, 0.124], ["Si", 0.375, 0.875, 0.124], ["Si", 0.625, 0.125, 0.124], ["Si", 0.875, 0.375, 0.124], ["Si", 0.625, 0.625, 0.124], ["Si", 0.875, 0.875, 0.124], ["Si", 0.0037, 0.996, 0.0801], ["Si", 0.2455, 0.2528, 0.083], ["Si", 0.0019, 0.5041, 0.0802], ["Si", 0.2498, 0.7474, 0.0826], ["Si", 0.5, 0.0024, 0.0802], ["Si", 0.7525, 0.2465, 0.0837], ["Si", 0.5009, 0.4991, 0.0841], ["Si", 0.7544, 0.7462, 0.0804], ["Si", 0.1314, 0.3808, 0.039], ["Si", 0.3683, 0.1329, 0.0406], ["Si", 0.1314, 0.8665, 0.0383], ["Si", 0.3764, 0.6221, 0.0429], ["Si", 0.6294, 0.3746, 0.0446], ["Si", 0.8857, 0.1383, 0.0403], ["Si", 0.6253, 0.8695, 0.0387], ["Si", 0.8808, 0.6244, 0.0346], ["Si", 0.9787, 0.2883, 0.9999], ["Si", 0.2599, 0.9937, 0.9993], ["Si", 0.9923, 0.7683, 0.9915], ["Si", 0.2805, 0.4809, 0.9999], ["Si", 0.4872, 0.2755, 0.0033], ["Si", 0.7588, 0.949, 0.9897], ["Si", 0.5219, 0.7143, 0.0009], ["Si", 0.7421, 0.4955, 0.9989], ["O", 0.7832, 0.6826, 0.461], ["Zn", 0.0761, 0.6984, 0.5662], ["O", 0.5451, 0.1703, 0.8689], ["O", 0.2899, 0.1803, 0.8989], ["Zn", 0.7921, 0.8865, 0.8986], ["Zn", 0.122, 0.0529, 0.6208], ["B", 0.1229, 0.08, 0.4616], ["O", 0.8004, 0.0918, 0.9989], ["O", 0.4047, 0.7138, 0.6699], ["Zn", 0.093, 0.5653, 0.9261], ["O", 0.3667, 0.0763, 0.5699], ["O", 0.7926, 0.2424, 0.8926], ["Zn", 0.6478, 0.3301, 0.8691], ["Zn", 0.6694, 0.8398, 0.6591], ["Zn", 0.5347, 0.7952, 0.9055], ["Zn", 0.1501, 0.3333, 0.6305], ["O", 0.401, 0.39, 0.9829], ["O", 0.4311, 0.5499, 0.5882], ["Zn", 0.0634, 0.8197, 0.8926], ["Zn", 0.4321, 0.2611, 0.5879], ["O", 0.7407, 0.9434, 0.838], ["Zn", 0.0326, 0.567, 0.653], ["B", 0.24, 0.4822, 0.8601], ["B", 0.1327, 0.3593, 0.7175], ["Zn", 0.0458, 0.9398, 0.7233], ["B", 0.3417, 0.5939, 0.5612], ["Zn", 0.2947, 0.1606, 0.5216], ["B", 0.2966, 0.875, 0.7492], ["O", 0.7303, 0.4233, 0.752], ["O", 0.4865, 0.9627, 0.4598], ["O", 0.3786, 0.9478, 0.9716], ["Zn", 0.6084, 0.5378, 0.5794], ["Zn", 0.0026, 0.5836, 0.8486], ["Zn", 0.0023, 0.0628, 0.9449], ["O", 0.0638, 0.2125, 0.5992], ["O", 0.7037, 0.4684, 0.9478], ["Zn", 0.8148, 0.6543, 0.6297], ["Zn", 0.6839, 0.5614, 0.4849], ["O", 0.6281, 0.6076, 0.9992], ["O", 0.8487, 0.8418, 0.6493], ["Zn", 0.7353, 0.2768, 0.9497], ["O", 0.5399, 0.9554, 0.666], ["O", 0.655, 0.7077, 0.7017], ["O", 0.9512, 0.3304, 0.5484], ["O", 0.6279, 0.1243, 0.427], ["Zn", 0.8575, 0.4635, 0.574], ["O", 0.2557, 0.8362, 0.7866], ["O", 0.125, 0.6258, 0.4264], ["Zn", 0.559, 0.6145, 0.6556], ["O", 0.0195, 0.907, 0.6065], ["Zn", 0.6505, 0.7459, 0.8328], ["O", 0.3273, 0.4764, 0.8298], ["B", 0.3294, 0.1484, 0.6604], ["O", 0.006, 0.2378, 0.9533], ["B", 0.9357, 0.1036, 0.7832], ["O", 0.3153, 0.2567, 0.6371], ["O", 0.6359, 0.634, 0.4074], ["Zn", 0.4851, 0.5429, 0.8497], ["O", 0.0292, 0.9984, 0.4557], ["O", 0.0961, 0.2817, 0.6871], ["O", 0.978, 0.1153, 0.5405], ["O", 0.5522, 0.7852, 0.4994], ["O", 0.2105, 0.9136, 0.8725], ["Zn", 0.0911, 0.0361, 0.8552], ["O", 0.5152, 0.5197, 0.461], ["O", 0.4798, 0.7277, 0.8515], ["Zn", 0.8567, 0.4372, 0.7075], ["O", 0.4755, 0.9792, 0.8992], ["O", 0.5523, 0.2136, 0.9605], ["Zn", 0.5234, 0.5256, 0.9446], ["Zn", 0.5792, 0.4857, 0.7336], ["O", 0.4612, 0.581, 0.7604], ["Zn", 0.7711, 0.5263, 0.7985], ["Zn", 0.2067, 0.8687, 0.4987], ["O", 0.2487, 0.6626, 0.579], ["O", 0.4706, 0.9994, 0.8285], ["O", 0.9415, 0.4987, 0.8976], ["O", 0.0337, 0.4132, 0.7395], ["Zn", 0.9029, 0.3434, 0.4916], ["O", 0.9629, 0.602, 0.5976], ["O", 0.9887, 0.0085, 0.668], ["O", 0.9588, 0.8109, 0.7521], ["O", 0.8908, 0.8806, 0.9811], ["O", 0.3985, 0.1646, 0.6945], ["Zn", 0.6281, 0.0205, 0.8004], ["O", 0.6489, 0.7135, 0.6107], ["Zn", 0.5076, 0.0425, 0.7179], ["Zn", 0.9479, 0.9482, 0.5514], ["O", 0.9447, 0.9811, 0.8969], ["B", 0.4335, 0.9797, 0.557], ["O", 0.7541, 0.7066, 0.7887], ["O", 0.2139, 0.379, 0.8837], ["O", 0.2792, 0.0388, 0.6481], ["O", 0.2191, 0.8939, 0.7172], ["O", 0.1847, 0.4966, 0.6471], ["O", 0.2058, 0.05, 0.491], ["O", 0.3308, 0.3293, 0.4469], ["Zn", 0.9592, 0.3196, 0.9003], ["Zn", 0.8301, 0.1034, 0.8542], ["O", 0.7107, 0.7317, 0.8912], ["O", 0.2515, 0.3878, 0.7273], ["O", 0.2236, 0.5366, 0.9598], ["O", 0.8009, 0.2746, 0.6903], ["O", 0.423, 0.8878, 0.7415], ["O", 0.9515, 0.5018, 0.7992], ["Zn", 0.3837, 0.3514, 0.6885], ["Zn", 0.3029, 0.5125, 0.7708], ["Zn", 0.0973, 0.7527, 0.7883], ["Zn", 0.3542, 0.8544, 0.836], ["Zn", 0.9486, 0.1759, 0.6915], ["O", 0.7736, 0.2938, 0.4585], ["O", 0.1659, 0.0292, 0.9618], ["Zn", 0.5284, 0.0308, 0.9554], ["O", 0.6891, 0.9531, 0.9456], ["O", 0.5004, 0.426, 0.8969], ["Zn", 0.3075, 0.6142, 0.635], ["Zn", 0.6716, 0.3351, 0.6497], ["O", 0.8095, 0.8532, 0.5371], ["O", 0.5423, 0.9472, 0.5745], ["Zn", 0.2899, 0.0009, 0.9168], ["O", 0.9979, 0.7598, 0.8405], ["O", 0.851, 0.3668, 0.9898], ["Zn", 0.7683, 0.5611, 0.8989], ["O", 0.5333, 0.443, 0.678], ["O", 0.583, 0.2265, 0.6143], ["Zn", 0.655, 0.8135, 0.5577], ["O", 0.676, 0.4948, 0.8471], ["O", 0.629, 0.105, 0.7522], ["B", 0.9952, 0.2166, 0.5626], ["O", 0.8945, 0.5963, 0.6864], ["Zn", 0.4231, 0.6717, 0.4803], ["O", 0.9781, 0.098, 0.7444], ["O", 0.8732, 0.8543, 0.4275], ["O", 0.3618, 0.3069, 0.5382], ["Zn", 0.875, 0.8493, 0.8063], ["O", 0.3442, 0.5721, 0.5204], ["B", 0.4987, 0.0535, 0.865], ["O", 0.0373, 0.7329, 0.9445], ["Zn", 0.3556, 0.8869, 0.6714], ["B", 0.4838, 0.8874, 0.4924], ["O", 0.1371, 0.582, 0.7721], ["O", 0.1345, 0.1786, 0.4368], ["O", 0.9778, 0.0185, 0.8116], ["B", 0.1982, 0.2539, 0.8843], ["O", 0.3923, 0.916, 0.5221], ["O", 0.0865, 0.208, 0.8721], ["Zn", 0.3838, 0.4137, 0.4934], ["Zn", 0.8928, 0.79, 0.49], ["B", 0.946, 0.9163, 0.6412], ["O", 0.175, 0.5859, 0.8694], ["O", 0.8444, 0.1819, 0.7964], ["Zn", 0.8204, 0.7165, 0.7286], ["Zn", 0.7406, 0.2391, 0.7494], ["O", 0.7365, 0.4761, 0.6202], ["O", 0.2932, 0.7748, 0.4559], ["O", 0.9852, 0.4595, 0.4593], ["Zn", 0.4914, 0.7261, 0.7286], ["O", 0.0562, 0.8085, 0.5213], ["Zn", 0.4355, 0.2701, 0.9098], ["Zn", 0.5637, 0.0595, 0.6208], ["O", 0.4818, 0.7054, 0.952], ["O", 0.7219, 0.5079, 0.5366], ["B", 0.0422, 0.5008, 0.7709]]}, "structure_after_r2scan": {"lattice_angstrom": [[10.88, 0.0, 0.0], [0.0, 10.88, 0.0], [0.0, 0.0, 32.914]], "sites_fractional": [["Si", 0.9627, 0.9701, 0.4078], ["Si", 0.2471, 0.247, 0.4158], ["Si", 0.028, 0.5153, 0.4157], ["Si", 0.2232, 0.7336, 0.4111], ["Si", 0.5322, 0.0142, 0.4129], ["Si", 0.7282, 0.2316, 0.4162], ["Si", 0.5234, 0.5335, 0.4114], ["Si", 0.7654, 0.7385, 0.4134], ["Si", 0.135, 0.3789, 0.3729], ["Si", 0.376, 0.1197, 0.3757], ["Si", 0.1193, 0.8749, 0.3702], ["Si", 0.3742, 0.6318, 0.3713], ["Si", 0.6216, 0.3739, 0.3746], ["Si", 0.8705, 0.1308, 0.3725], ["Si", 0.6342, 0.8682, 0.3731], ["Si", 0.8823, 0.6135, 0.372], ["Si", 0.0034, 0.2526, 0.332], ["Si", 0.251, 0.0005, 0.3314], ["Si", 0.9975, 0.745, 0.3297], ["Si", 0.2533, 0.5019, 0.3301], ["Si", 0.4969, 0.2489, 0.3322], ["Si", 0.7502, 0.0007, 0.3306], ["Si", 0.502, 0.7546, 0.3306], ["Si", 0.749, 0.4959, 0.3314], ["Si", 0.125, 0.125, 0.2892], ["Si", 0.375, 0.375, 0.2892], ["Si", 0.125, 0.625, 0.2892], ["Si", 0.375, 0.875, 0.2892], ["Si", 0.625, 0.125, 0.2892], ["Si", 0.875, 0.375, 0.2892], ["Si", 0.625, 0.625, 0.2892], ["Si", 0.875, 0.875, 0.2892], ["Si", 0.0, 0.0, 0.2479], ["Si", 0.25, 0.25, 0.2479], ["Si", 0.0, 0.5, 0.2479], ["Si", 0.25, 0.75, 0.2479], ["Si", 0.5, 0.0, 0.2479], ["Si", 0.75, 0.25, 0.2479], ["Si", 0.5, 0.5, 0.2479], ["Si", 0.75, 0.75, 0.2479], ["Si", 0.125, 0.375, 0.2066], ["Si", 0.375, 0.125, 0.2066], ["Si", 0.125, 0.875, 0.2066], ["Si", 0.375, 0.625, 0.2066], ["Si", 0.625, 0.375, 0.2066], ["Si", 0.875, 0.125, 0.2066], ["Si", 0.625, 0.875, 0.2066], ["Si", 0.875, 0.625, 0.2066], ["Si", 0.0, 0.25, 0.1653], ["Si", 0.25, 0.0, 0.1653], ["Si", 0.0, 0.75, 0.1653], ["Si", 0.25, 0.5, 0.1653], ["Si", 0.5, 0.25, 0.1653], ["Si", 0.75, 0.0, 0.1653], ["Si", 0.5, 0.75, 0.1653], ["Si", 0.75, 0.5, 0.1653], ["Si", 0.125, 0.125, 0.124], ["Si", 0.375, 0.375, 0.124], ["Si", 0.125, 0.625, 0.124], ["Si", 0.375, 0.875, 0.124], ["Si", 0.625, 0.125, 0.124], ["Si", 0.875, 0.375, 0.124], ["Si", 0.625, 0.625, 0.124], ["Si", 0.875, 0.875, 0.124], ["Si", 0.0018, 0.9977, 0.0801], ["Si", 0.2435, 0.2541, 0.0831], ["Si", 0.0012, 0.5048, 0.0808], ["Si", 0.2483, 0.749, 0.0827], ["Si", 0.4979, 0.0044, 0.0809], ["Si", 0.7507, 0.2485, 0.084], ["Si", 0.4982, 0.5008, 0.0842], ["Si", 0.7534, 0.7473, 0.0808], ["Si", 0.1276, 0.3813, 0.0391], ["Si", 0.3668, 0.1342, 0.0412], ["Si", 0.1292, 0.8683, 0.0384], ["Si", 0.3731, 0.6233, 0.0428], ["Si", 0.6269, 0.3769, 0.0448], ["Si", 0.8835, 0.1405, 0.041], ["Si", 0.6214, 0.8722, 0.0403], ["Si", 0.8802, 0.6249, 0.0356], ["Si", 0.9708, 0.2921, 0.9998], ["Si", 0.2569, 0.9971, 0.9998], ["Si", 0.9878, 0.7699, 0.9929], ["Si", 0.2754, 0.4827, 0.0001], ["Si", 0.4842, 0.2782, 0.004], ["Si", 0.7533, 0.9503, 0.991], ["Si", 0.5212, 0.7167, 0.0024], ["Si", 0.7375, 0.5003, 0.9995], ["O", 0.8017, 0.7006, 0.4617], ["Zn", 0.0539, 0.7226, 0.567], ["O", 0.5347, 0.1785, 0.869], ["O", 0.2796, 0.1877, 0.9009], ["Zn", 0.7802, 0.8993, 0.8976], ["Zn", 0.0995, 0.0799, 0.6198], ["B", 0.1111, 0.0787, 0.4594], ["O", 0.797, 0.0919, 0.0004], ["O", 0.3806, 0.739, 0.6707], ["Zn", 0.086, 0.5673, 0.9266], ["O", 0.3691, 0.0965, 0.5608], ["O", 0.7807, 0.2522, 0.8917], ["Zn", 0.6351, 0.3398, 0.8667], ["Zn", 0.6511, 0.8645, 0.66], ["Zn", 0.523, 0.7991, 0.906], ["Zn", 0.1314, 0.3583, 0.6292], ["O", 0.397, 0.3921, 0.9841], ["O", 0.4085, 0.5767, 0.5896], ["Zn", 0.0537, 0.8238, 0.894], ["Zn", 0.4135, 0.2795, 0.5848], ["O", 0.7227, 0.9582, 0.8375], ["Zn", 0.01, 0.5908, 0.6518], ["B", 0.229, 0.4889, 0.8591], ["B", 0.1162, 0.3784, 0.7164], ["Zn", 0.0275, 0.9609, 0.7228], ["B", 0.3181, 0.6184, 0.5623], ["Zn", 0.288, 0.1862, 0.5126], ["B", 0.2789, 0.8992, 0.7486], ["O", 0.7101, 0.4409, 0.7517], ["O", 0.4928, 0.9577, 0.4576], ["O", 0.3737, 0.9517, 0.9712], ["Zn", 0.5811, 0.5596, 0.5787], ["Zn", 0.9911, 0.5956, 0.8491], ["Zn", 0.9994, 0.0703, 0.9442], ["O", 0.0376, 0.239, 0.6001], ["O", 0.6922, 0.4757, 0.9487], ["Zn", 0.7899, 0.6685, 0.63], ["Zn", 0.6636, 0.6196, 0.4848], ["O", 0.6349, 0.6199, 0.0015], ["O", 0.8274, 0.8682, 0.6479], ["Zn", 0.7245, 0.2866, 0.9483], ["O", 0.5191, 0.9792, 0.6632], ["O", 0.6333, 0.7334, 0.7022], ["O", 0.9294, 0.3556, 0.5479], ["O", 0.6271, 0.1229, 0.4256], ["Zn", 0.8311, 0.4903, 0.5695], ["O", 0.2376, 0.856, 0.7855], ["O", 0.1251, 0.6292, 0.4257], ["Zn", 0.5332, 0.6409, 0.6557], ["O", 0.0005, 0.9326, 0.6062], ["Zn", 0.6345, 0.7603, 0.8325], ["O", 0.3145, 0.4864, 0.8284], ["B", 0.3086, 0.1712, 0.6581], ["O", 0.9983, 0.2438, 0.9531], ["B", 0.9187, 0.1252, 0.7828], ["O", 0.2954, 0.2798, 0.6355], ["O", 0.6343, 0.6312, 0.4221], ["Zn", 0.4743, 0.5531, 0.8474], ["O", 0.0146, 0.9985, 0.455], ["O", 0.08, 0.2999, 0.6864], ["O", 0.967, 0.143, 0.5393], ["O", 0.5415, 0.775, 0.4976], ["O", 0.1986, 0.9217, 0.873], ["Zn", 0.0723, 0.0392, 0.8555], ["O", 0.4697, 0.5194, 0.459], ["O", 0.4642, 0.7385, 0.852], ["Zn", 0.8347, 0.4564, 0.7071], ["O", 0.4686, 0.9871, 0.8991], ["O", 0.5471, 0.2186, 0.9608], ["Zn", 0.5128, 0.5304, 0.9435], ["Zn", 0.5614, 0.5105, 0.7333], ["O", 0.4431, 0.6045, 0.761], ["Zn", 0.7583, 0.5404, 0.7982], ["Zn", 0.2041, 0.8809, 0.4986], ["O", 0.2267, 0.6886, 0.5806], ["O", 0.4522, 0.0115, 0.8285], ["O", 0.932, 0.5057, 0.8984], ["O", 0.017, 0.4318, 0.7386], ["Zn", 0.8989, 0.3491, 0.489], ["O", 0.9394, 0.6255, 0.597], ["O", 0.9689, 0.0314, 0.6679], ["O", 0.9422, 0.8311, 0.7517], ["O", 0.8826, 0.8776, 0.9833], ["O", 0.3746, 0.1852, 0.693], ["Zn", 0.6041, 0.0249, 0.7974], ["O", 0.6297, 0.7366, 0.6122], ["Zn", 0.4892, 0.0671, 0.7151], ["Zn", 0.9382, 0.9758, 0.5492], ["O", 0.9413, 0.9775, 0.8995], ["B", 0.4335, 0.9955, 0.5513], ["O", 0.7412, 0.721, 0.7888], ["O", 0.205, 0.3836, 0.8818], ["O", 0.26, 0.0618, 0.6444], ["O", 0.2021, 0.9205, 0.7165], ["O", 0.1624, 0.5195, 0.6483], ["O", 0.1919, 0.0589, 0.4901], ["O", 0.3117, 0.2917, 0.4579], ["Zn", 0.9484, 0.3259, 0.8991], ["Zn", 0.8009, 0.1223, 0.8499], ["O", 0.6994, 0.7423, 0.8909], ["O", 0.235, 0.406, 0.7266], ["O", 0.2201, 0.5339, 0.959], ["O", 0.7806, 0.2941, 0.6891], ["O", 0.4051, 0.914, 0.7417], ["O", 0.9388, 0.5113, 0.8002], ["Zn", 0.3658, 0.373, 0.6865], ["Zn", 0.2869, 0.5299, 0.7698], ["Zn", 0.0805, 0.7695, 0.787], ["Zn", 0.3386, 0.8634, 0.8351], ["Zn", 0.9296, 0.1979, 0.6917], ["O", 0.7741, 0.2832, 0.4587], ["O", 0.1607, 0.0364, 0.9635], ["Zn", 0.5232, 0.0364, 0.9546], ["O", 0.6825, 0.9571, 0.9472], ["O", 0.4884, 0.4335, 0.896], ["Zn", 0.2833, 0.6387, 0.6362], ["Zn", 0.6514, 0.3572, 0.6483], ["O", 0.8026, 0.8763, 0.5352], ["O", 0.5406, 0.9657, 0.5709], ["Zn", 0.2811, 0.0061, 0.917], ["O", 0.9865, 0.7724, 0.8404], ["O", 0.8436, 0.3711, 0.989], ["Zn", 0.7581, 0.5711, 0.8985], ["O", 0.5137, 0.4676, 0.6775], ["O", 0.5599, 0.2485, 0.6138], ["Zn", 0.6584, 0.8312, 0.5608], ["O", 0.664, 0.5057, 0.847], ["O", 0.6123, 0.118, 0.7507], ["B", 0.9763, 0.2443, 0.5622], ["O", 0.8705, 0.616, 0.6856], ["Zn", 0.3972, 0.6747, 0.4782], ["O", 0.9667, 0.1196, 0.7448], ["O", 0.8634, 0.8666, 0.4211], ["O", 0.3226, 0.3329, 0.5411], ["Zn", 0.8595, 0.8631, 0.8068], ["O", 0.3177, 0.5922, 0.5221], ["B", 0.4872, 0.0621, 0.8647], ["O", 0.0342, 0.7342, 0.9463], ["Zn", 0.3363, 0.9125, 0.6695], ["B", 0.4825, 0.883, 0.4899], ["O", 0.1204, 0.5985, 0.7724], ["O", 0.1245, 0.1658, 0.4302], ["O", 0.9547, 0.041, 0.8127], ["B", 0.1885, 0.259, 0.8846], ["O", 0.3924, 0.9189, 0.5194], ["O", 0.0766, 0.212, 0.8733], ["Zn", 0.3573, 0.4271, 0.4944], ["Zn", 0.8981, 0.8158, 0.4891], ["B", 0.9255, 0.9411, 0.6405], ["O", 0.1641, 0.5914, 0.87], ["O", 0.8254, 0.2034, 0.7943], ["Zn", 0.8001, 0.7355, 0.7291], ["Zn", 0.717, 0.2576, 0.748], ["O", 0.7135, 0.495, 0.6169], ["O", 0.2816, 0.7884, 0.4541], ["O", 0.9921, 0.4584, 0.4586], ["Zn", 0.4717, 0.7511, 0.7297], ["O", 0.0507, 0.8339, 0.5226], ["Zn", 0.4263, 0.2775, 0.9093], ["Zn", 0.546, 0.08, 0.6166], ["O", 0.4782, 0.707, 0.9536], ["O", 0.6936, 0.5504, 0.5356], ["B", 0.0265, 0.5158, 0.7709]]}, "definitions": "The barrier for holes is the channel's valence edge less the insulator's, and that for electrons is the insulator's conduction edge less the channel's. By our own rule, the glass's valence edge passes over one filled level for every 20 anions, which in oxides usually puts it 0.2 to 0.7 eV under the highest, and with nitrogen can put it further. Its conduction edge passes over up to as many empty levels that are spread over fewer than ten atoms.", "notes_on_the_results": {"why_null": "Most of this design's stacks have no gap, so charge can cross their interfaces and pin the line-up. The mean barriers are left null, as are those of each stack with no gap."}, "run_times": ["r²SCAN and HSE06 on the channel's crystal in our DFT code (8 atoms): 26 s on 16 vCPUs (Intel Xeon).", "melt, quench and vibrations of the glass with PET-MAD, 6 runs (147 atoms): 1,580 to 2,356 s each on 4 vCPUs (Intel Xeon).", "r²SCAN relaxation of the glass in our DFT code, 6 runs (147 atoms): 173 to 1,139 s each on 16 vCPUs (AMD EPYC, Intel Xeon).", "levels of the glass in our DFT code, once with HSE06 and twice with dielectric-dependent PBE0, 6 runs (147 atoms): 688 to 1,293 s each on 16 vCPUs (AMD EPYC, Intel Xeon).", "melt and quench of the insulator on the channel with PET-MAD, 10 runs (251 atoms): 679 to 1,970 s each on 16 vCPUs (AMD EPYC, Intel Xeon).", "r²SCAN relaxation of the stack in our DFT code, 10 runs (251 atoms): 156 to 364 s each on 16 vCPUs (AMD EPYC, Intel Xeon)."]}